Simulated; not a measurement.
{"formula": "ScMgPt2Al2", "space_group": "P-3m1", "property": "electric field gradients and quadrupole couplings", "method": {"name": "r²SCAN", "program": "dft", "known_error": "These runs use's own PAW data, which differ from the ground state's."}, "notes": ["The gradients are for atoms at rest. Vzz is the tensor's principal value of largest size. A coupling is the size of eQVzz/h, for the isotope's tabulated quadrupole moment Q (Stone, IAEA, INDC(NDS)-0833, 2021).", "Spin–orbit coupling is left out, which can move the gradients at and beside Pt. In our tests it moved some heavy elements' by next to nothing, and Bi's in Bi₂Se₃ by over half.", "We haven't compared a gradient at Pt with measurement, so the known error doesn't cover it."], "caution": "Some of these results are doubtful; see the notes after them.", "values": {"sites": {"Sc": {"Vzz_1e21_V_per_m2": -1.39, "asymmetry": 0.0, "isotope": "45Sc", "quadrupole_coupling_size_MHz": 7.39, "highest_NQR_line_MHz": 1.58}, "Mg": {"Vzz_1e21_V_per_m2": -0.49, "asymmetry": 0.0, "isotope": "25Mg", "quadrupole_coupling_size_MHz": 2.35, "highest_NQR_line_MHz": 0.704}, "Pt": {"Vzz_1e21_V_per_m2": 27.9, "asymmetry": 0.0, "Vzz_axis": "along c (towards a neighbouring Al)"}, "Al": {"Vzz_1e21_V_per_m2": 4.12, "asymmetry": 0.0, "isotope": "27Al", "quadrupole_coupling_size_MHz": 14.6, "highest_NQR_line_MHz": 4.39}}}, "structure": {"cell": {"a": 4.383, "c": 5.995}, "sites": [["Sc", "1a", 0, 0, 0], ["Mg", "1b", 0, 0, 0.5], ["Pt", "2d", "1/3", "2/3", 0.2581], ["Al", "2d", "1/3", "2/3", 0.7215]], "relaxed_in": "r²SCAN", "starting_structure": "a calculated one from the Alexandria database"}, "ground_state": {"method": "r²SCAN", "program": "dft", "energy_above_hull_meV_per_atom": 65, "magnetic_order": "none"}, "notes_on_the_results": {"notes": ["By Löwdin's projections in the DFT code, Pt's d orbitals hold 9.11 electrons, and dxy + dx²−y² − (dxz + dyz)/2 − dz² is −0.04, with z along the axis of Vzz. These counts move charge from anions to cations, so they compare only between sites with like neighbours, and to about 0.03 electron. A positive imbalance makes Vzz more positive, but uneven p orbitals, which aren't counted, often outweigh it.", "The gradient at Pt is what is left of large parts that cancel.", "At Sc, Mg and Al, a coarser mesh of k-points may change the gradient by up to a quarter, or by 0.04 × 10²¹ V/m² where it is small."]}, "run_times": {"this_property": ["r²SCAN single point with electric field gradients (6 atoms, 4,500 k-points): 86 s on 4 vCPUs (Intel Xeon).", "r²SCAN single point with electric field gradients on a coarser k-mesh as a check (6 atoms, 2,304 k-points): 51 s on 4 vCPUs (Intel Xeon).", "r²SCAN single point (6 atoms, 972 k-points): 12 s on 4 vCPUs (Intel Xeon).", "Together these used 9.9 vCPU-minutes."]}}